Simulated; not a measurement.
{"subject": "A step of wet etching: the Ge–S bond of GeH₂(OH)–SGeH₃, attacked in water by H₃O⁺ (hydrolysis), with 3 further water molecules", "context": "The cluster is a free molecule that stands for one site of GeS₂, with no lattice to hold it. The etchant is met in acid baths. Clusters and etchants are crossed systematically, so this needn't be a workable etch, and one step's rate isn't a film's etch rate.", "cluster_smiles": "[OH][GeH2:1][S:2][GeH3]", "etchant_smiles": "[OH3+:3]", "numbered_atoms": "1 is the centre, 2 leaves it, and 3 or an atom like it attacks. Protons on N, O, S and halogens are free to move, so the names are of the starting forms.", "total_charge": 1, "method": {"search": "A learned potential (OrbMol-v2), with a correction for the solvent that we fitted to DFT, searched at random for the complexes, intermediates and saddles, with protons passing directly or by way of the other molecules. It kept only paths on which the named etchant breaks the named bond, though a water may bind the centre too, and which leave the cluster's other bonds whole. So an attack by another of the molecules, on another bond or on a capping group may be faster. Most of that search ran on a quicker network that we taught to copy the potential, which then refined the lowest. All structures are closed shells, so no path by way of radicals, or of the solid's own electrons and holes, was searched.", "structures_and_vibrations": "B3LYP-D4 in PySCF, in a C-PCM continuum of water with SMD's radii (but at least 2 Å for metals), then converged the lowest candidates, followed each saddle downhill to both its ends by relaxations in short steps, and gave the vibrations, by differences of its forces. Its basis is def2-SVP on H to F, and def2-TZVP on heavier atoms without the main groups' f functions, with diffuse functions on N, chalcogens and halogens. Every structure, vibration and energy here is from DFT or beyond. ", "energies": "Final energies are single points by PySCF, in the def2-TZVPD basis with density fitting, in SMD's continuum of water at 25 °C, with SMD18's radii for Br and I and at least 2 Å for each metal. Elements past Kr have def2's scalar-relativistic core potentials, and there is no other relativity, no spin–orbit coupling and no counterpoise correction. The second continuum is C-PCM, with 1.2 times the van der Waals radii (1.32 Å for H, and at least 2.4 Å for metals) and no surface tensions. The values in a vacuum are on the same structures. There most ions with two or more negative charges don't bind their last electrons, which only the basis holds in. CCSD(T) is a composite estimate of its basis limit in a vacuum, with ωB97M-V's solvation energy added: Hartree–Fock in quadruple zeta, MP2's correlation extrapolated from triple and quadruple zeta (both by PySCF), and Psi4's DLPNO-CCSD(T) less its local MP2 in triple zeta, with its normal cut-offs, but for a tight one on pairs and looser ones on triples. The bases are jun-cc-pV(n+d)Z for H, B to F and Al to Cl, cc-pwCVnZ for the d block, and aug-cc-pwCVnZ less its highest diffuse shell for the heavier p block, with core potentials from Cu on. The d block's outer cores and the heavier p block's d shells are correlated, and other cores are frozen. On 14 small reactions of ours, the local approximation was 0.014 eV (0.6% of their mean size) from canonical CCSD(T) on average, and at most 0.04 eV (3%), and bound every complex a little too weakly.", "charges_and_bond_orders": "Charges, Wiberg's bond orders (both in intrinsic atomic orbitals) and frontier levels are ωB97M-V's in SMD. Atoms are numbered by their lines in that point's own structure, and angles are in degrees.", "free_energies": "A free energy adds to each method's energy the zero-point and thermal terms of a rigid rotor and harmonic oscillator, with Grimme's free-rotor entropy for soft modes, at 1 mol/L. Each state is the lowest arrangement that was found for it, with no symmetry number or entropy of conformers, so values are for one bond. Changes of conformer and of hydrogen bonds, the moves of protons away from an intermediate's centre or within the reactants' and products' complexes, and a metal's uptake of water are all taken to be fast.", "barriers_and_rates": "The barrier is the largest rise in free energy along the path, from the separate reactants, their complex, or any intermediate that is reached before that rise's top. B3LYP-D4, with estimated thermal terms, judges which minima off the path are so reached. But where such a minimum seemed deep enough to raise the barrier, and its way in lay within about 30 kJ/mol of that top, ωB97M-V at 25 °C settles it for all methods. Every method's barrier is along the path that is lowest by ωB97M-V, which needn't be its own lowest. Rates are Eyring's, with no tunnelling or recrossing. The continuum is that of pure water at 25 °C at every temperature, which is a rough stand-in for a hot or concentrated bath, and its own entropy is counted in the energy. Bringing molecules together costs a gas's entropy here, so a barrier from the separate reactants probably grows too fast with temperature, by roughly 15 kJ/mol in 100 K, and these rates give no reliable activation energy."}, "known_errors": "These calculations missed their check against measurements, in every method. On 31 measured rates of molecules in water, ωB97M-V's barriers are 13 kJ/mol (17%) off on average, which is over a hundredfold in rate. It orders 49 of 53 clearly different pairs of molecules' rates rightly, but its differences are about as far off as the measured ones are large. Against 19 etch rates of Si, Ge and their compounds, each taken as one site's barrier, it's 27 kJ/mol (30%) off, and orders only 16 of 21 clear pairs rightly, so it doesn't predict selectivities. Its 22 activation energies are 30 kJ/mol (51%) too low on average. No molecule tested an oxidation, fluoride's attack on Si, or any bond of Si or Ge but Si–O, and nothing tested HfO₂, ZrO₂, a low-k film or any III–V compound but AlN. H₃O⁺ has to stay beside the bond, and one of its own few waters attacks, so its barrier is probably higher than in a bath. Water's own path also runs in such a bath, so a barrier above water's doesn't mean that this etchant slows the step. In our own tests, three new searches in place of the one, with an earlier and less thorough way of following them up, moved 102 barriers by 4 kJ/mol (6%) on average, 13 of them by over 10, and by at most 26. Converging and vibrating the structures again in a triple-zeta basis on every atom moved 21 smaller cases' barriers by 1.2 kJ/mol (1.4%) on average, and by at most 4. The forces leave out the grid's response. Adding it, on a finer grid, moved 34 structures' free energies by 0.3 kJ/mol on average (0.4% of a typical barrier), and by at most 3.", "separate_reactants": {"about": "The zero of every level is the cluster alone at 1 mol/L, and the etchant together with its waters at 1 mol/L, each in the continuum.", "cluster": {"centre": "Ge2", "centre's_charge": 0.9, "centre's_neighbours": [{"atoms": "Ge2–S3", "group": "S(Ge), which leaves", "length_ang": 2.24, "bond_order": 0.96, "charge": -0.49, "hydrogen_bonds_accepted": 0}, {"atoms": "Ge2–O1", "group": "OH", "length_ang": 1.819, "bond_order": 0.74, "charge": -0.89, "hydrogen_bonds_accepted": 0, "angle_from_the_leaving_atom": 110}, {"atoms": "Ge2–H6", "group": "H", "length_ang": 1.531, "bond_order": 0.92, "charge": -0.09, "angle_from_the_leaving_atom": 111}, {"atoms": "Ge2–H7", "group": "H", "length_ang": 1.535, "bond_order": 0.92, "charge": -0.09, "angle_from_the_leaving_atom": 106}], "highest_filled_eV": -9.343, "lowest_empty_eV": 0.879}, "etchant_with_its_waters": {"molecules": "H₃O⁺ + 3 H₂O", "highest_filled_eV": -12.24, "imaginary_modes_counted_as_real_per_cm": ["30i"]}}, "mechanism": "direct: no adduct of the new group was found to lie on the path", "lowest_path_found": [{"point": "the reactants' complex", "molecules": "Ge₂H₆SO + H₃O⁺ + 3 H₂O", "free_energy_at_25_C_kJ_per_mol": {"ωB97M-V": 28.8, "PBE0-D3(BJ)": 20.2, "r²SCAN-D4": 22.9, "LC-ωPBE-D3(BJ)": 27.4, "ωB97M-V in C-PCM": 33.7}, "energy_without_thermal_terms_by_ωB97M-V_kJ_per_mol": -42.2, "centre": "Ge2", "centre's_charge": 0.9, "centre's_neighbours": [{"atoms": "Ge2–S3", "group": "S(Ge), which leaves", "length_ang": 2.249, "bond_order": 0.94, "charge": -0.47, "hydrogen_bonds_accepted": 1}, {"atoms": "Ge2–O1", "group": "OH", "length_ang": 1.825, "bond_order": 0.71, "charge": -0.82, "hydrogen_bonds_accepted": 1, "angle_from_the_leaving_atom": 110}, {"atoms": "Ge2–H10", "group": "H", "length_ang": 1.528, "bond_order": 0.94, "charge": -0.07, "angle_from_the_leaving_atom": 107}, {"atoms": "Ge2–H11", "group": "H", "length_ang": 1.532, "bond_order": 0.92, "charge": -0.09, "angle_from_the_leaving_atom": 110}]}, {"point": "saddle 1", "what": "Between the two ends of its descents, Ge2–O8 forms, Ge2–S3 breaks, H17 moves from O6 to S3 and H19 moves from O1 to O6.", "unstable_mode_per_cm": "912i", "that_mode_mostly_changes": ["O6–H17", "S3–H17"], "free_energy_at_25_C_kJ_per_mol": {"ωB97M-V": 104.6, "PBE0-D3(BJ)": 96.4, "r²SCAN-D4": 90.2, "LC-ωPBE-D3(BJ)": 105.2, "ωB97M-V in C-PCM": 103.0}, "energy_without_thermal_terms_by_ωB97M-V_kJ_per_mol": 48.9, "centre": "Ge2", "centre's_charge": 0.98, "centre's_neighbours": [{"atoms": "Ge2–S3", "group": "SH(Ge), which leaves", "length_ang": 2.482, "bond_order": 0.6, "charge": -0.38, "hydrogen_bonds_accepted": 0}, {"atoms": "Ge2–O1", "group": "OH", "length_ang": 1.831, "bond_order": 0.71, "charge": -0.8, "hydrogen_bonds_accepted": 2, "angle_from_the_leaving_atom": 94}, {"atoms": "Ge2–O8", "group": "OH₂", "length_ang": 2.208, "bond_order": 0.29, "charge": -0.72, "hydrogen_bonds_accepted": 0, "angle_from_the_leaving_atom": 177}, {"atoms": "Ge2–H10", "group": "H", "length_ang": 1.521, "bond_order": 0.92, "charge": -0.07, "angle_from_the_leaving_atom": 95}, {"atoms": "Ge2–H11", "group": "H", "length_ang": 1.52, "bond_order": 0.92, "charge": -0.06, "angle_from_the_leaving_atom": 94}], "other_changing_bonds": [{"atoms": "S3–H17", "length_ang": 1.575, "bond_order": 0.58}, {"atoms": "O6–H17", "length_ang": 1.305, "bond_order": 0.34}]}, {"point": "the products' complex", "molecules": "GeH₄O₂ + GeH₄S + H₃O⁺ + 2 H₂O", "free_energy_at_25_C_kJ_per_mol": {"ωB97M-V": 52.4, "PBE0-D3(BJ)": 52.5, "r²SCAN-D4": 50.0, "LC-ωPBE-D3(BJ)": 51.1, "ωB97M-V in C-PCM": 62.1}, "energy_without_thermal_terms_by_ωB97M-V_kJ_per_mol": -10.7, "centre": "Ge2", "centre's_charge": 1.18, "centre's_neighbours": [{"atoms": "Ge2–S3", "group": "SH(Ge), which leaves", "length_ang": 4.435, "bond_order": 0, "charge": -0.35, "hydrogen_bonds_accepted": 1}, {"atoms": "Ge2–O1", "group": "OH", "length_ang": 1.824, "bond_order": 0.71, "charge": -0.82, "hydrogen_bonds_accepted": 1}, {"atoms": "Ge2–O8", "group": "OH", "length_ang": 1.816, "bond_order": 0.74, "charge": -0.83, "hydrogen_bonds_accepted": 1}, {"atoms": "Ge2–H10", "group": "H", "length_ang": 1.527, "bond_order": 0.92, "charge": -0.09}, {"atoms": "Ge2–H11", "group": "H", "length_ang": 1.522, "bond_order": 0.94, "charge": -0.08}]}], "barrier": {"at_25_C_kJ_per_mol": {"ωB97M-V": 104.6, "PBE0-D3(BJ)": 96.4, "r²SCAN-D4": 90.2, "LC-ωPBE-D3(BJ)": 105.2, "ωB97M-V in C-PCM": 103.0}, "range_over_the_methods_kJ_per_mol": 15.0, "that_range_as_percent_of_ωB97M-V's_barrier": 14, "by_ωB97M-V_it_runs": "from the separate reactants to saddle 1", "its_parts_by_ωB97M-V_kJ_per_mol": {"energy_in_a_vacuum": 18.0, "the_continuum": 30.8, "zero_point_energy": -0.9, "thermal_enthalpy": -2.6, "minus_T_times_entropy": 59.2}, "the_same_rise_by_the_structures'_B3LYP-D4_kJ_per_mol": 98.0}, "rates": [{"celsius": 25, "barrier_by_ωB97M-V_kJ_per_mol": 104.6, "log10_of_the_rate_per_second_with_1_mol_per_L_of_etchant": {"ωB97M-V": -5.5, "PBE0-D3(BJ)": -4.1, "r²SCAN-D4": -3.0, "LC-ωPBE-D3(BJ)": -5.6, "ωB97M-V in C-PCM": -5.3}, "log10_of_the_dilute_rate_constant_from_the_separate_reactants_by_ωB97M-V_L_per_mol_s": -5.5}, {"celsius": 80, "barrier_by_ωB97M-V_kJ_per_mol": 115.3, "log10_of_the_rate_per_second_with_1_mol_per_L_of_etchant": {"ωB97M-V": -4.2, "PBE0-D3(BJ)": -3.0, "r²SCAN-D4": -2.1, "LC-ωPBE-D3(BJ)": -4.3, "ωB97M-V in C-PCM": -3.9}}, {"celsius": 160, "barrier_by_ωB97M-V_kJ_per_mol": 130.6, "log10_of_the_rate_per_second_with_1_mol_per_L_of_etchant": {"ωB97M-V": -2.8, "PBE0-D3(BJ)": -1.8, "r²SCAN-D4": -1.1, "LC-ωPBE-D3(BJ)": -2.9, "ωB97M-V in C-PCM": -2.6}}], "net_reaction": {"about": "That bond's reaction with the neutral reagent, between separate molecules in the continuum with no explicit water, each at 1 mol/L but for water, which is pure. Against eight measured equilibria, ωB97M-V's net reactions are 28 kJ/mol (109%) too favourable for the four in which HF replaces a borate's OH, and 6 (47%) off on average for the rest.", "smiles": "O + [OH][GeH2][S][GeH3] >> [OH][GeH2][OH] + [SH][GeH3]", "free_energy_at_25_C_kJ_per_mol": {"ωB97M-V": 7.0, "PBE0-D3(BJ)": 15.7, "r²SCAN-D4": 8.8, "LC-ωPBE-D3(BJ)": 9.9, "CCSD(T)": 10.9, "ωB97M-V in C-PCM": 5.1}, "energy_without_thermal_terms_by_ωB97M-V_kJ_per_mol": 27.6}, "other_saddles_or_held_points": {"about": "These are the structures' own B3LYP-D4 energies, with no thermal terms, above the reactants' complex. None is on the paths above.", "list": [{"between": ["the reactants' complex", "an adduct"], "is_a_saddle": true, "energy_kJ_per_mol": 80.5, "changing_bonds_ang": ["Ge–O 2.23", "S–H 1.55", "O–H 1.34"]}]}, "starts_in_the_search": 9735, "series": ["GeH₂(OH) bound to a chalcogen, in which what changes is the group that leaves", "GeH₂(OH)–SGeH₃ with each etchant"], "structures_ang": {"the separate cluster": ["O 0.272 1.659 -1.453", "Ge -0.285 -0.071 -1.526", "S -1.399 -0.600 0.344", "Ge 0.287 -0.546 1.859", "H -0.475 2.279 -1.447", "H 1.030 -0.848 -1.632", "H -1.279 -0.241 -2.683", "H 1.460 -1.374 1.311", "H 0.705 0.913 2.102", "H -0.317 -1.172 3.124"], "the reactants' complex": ["O 0.188 -1.321 -1.274", "Ge -0.729 -2.456 -0.178", "S -1.869 -1.287 1.368", "Ge -0.176 -0.150 2.381", "O 2.516 -0.308 -0.233", "O -0.628 1.002 -1.913", "O 1.438 2.154 -0.913", "O -2.772 1.304 -0.502", "H 1.062 -1.055 -0.890", "H -1.765 -3.135 -1.073", "H 0.318 -3.345 0.501", "H 1.050 -1.074 2.419", "H 0.096 1.124 1.571", "H -0.712 0.169 3.783", "H -2.656 0.565 0.133", "H 2.618 -0.512 0.711", "H 3.359 -0.562 -0.642", "H 0.145 1.551 -1.517", "H -0.370 0.023 -1.699", "H 1.237 2.660 -0.110", "H 1.911 1.347 -0.599", "H -2.788 2.107 0.044", "H -1.470 1.198 -1.370"], "saddle 1": ["O 0.306 0.668 -0.006", "Ge -1.037 -0.560 -0.211", "S 0.262 -1.952 -1.803", "Ge -0.149 -0.821 -3.743", "O 1.409 0.713 2.551", "O 2.509 -0.324 -1.109", "O -1.101 0.617 3.611", "O -2.258 0.591 1.225", "H 0.012 1.572 -0.209", "H -2.133 -0.194 -1.200", "H -1.012 -1.617 0.880", "H 0.910 -1.304 -4.742", "H -0.026 0.676 -3.431", "H -1.572 -1.214 -4.157", "H 1.919 -0.102 2.672", "H 1.084 0.677 1.623", "H 1.597 -1.185 -1.472", "H 3.114 -0.735 -0.467", "H 1.893 0.262 -0.592", "H -1.261 1.410 4.145", "H -0.148 0.665 3.343", "H -2.461 1.500 0.948", "H -1.856 0.657 2.144"], "the products' complex": ["O 0.674 1.169 -1.283", "Ge 0.682 -0.123 -2.570", "S 2.459 0.655 1.419", "Ge 1.403 -1.360 1.573", "O -2.530 -0.775 -0.569", "O -1.152 1.704 2.510", "O -1.554 1.514 -0.044", "O -0.306 -1.510 -1.940", "H 1.351 1.025 -0.584", "H 2.123 -0.581 -2.783", "H -0.134 0.457 -3.716", "H 1.899 -2.076 2.838", "H 1.736 -2.155 0.303", "H -0.083 -0.996 1.661", "H 3.638 0.147 1.001", "H -3.297 -0.759 -1.162", "H -2.030 0.611 -0.221", "H -0.491 2.376 2.745", "H -0.801 0.871 2.866", "H -0.653 1.431 -0.527", "H -1.372 1.588 0.956", "H -1.774 -1.120 -1.114", "H 0.213 -2.093 -1.360"]}, "run_times": ["search by a learned potential (OrbMol-v2) plus a model of solvation, 2 runs (13 to 23 atoms): 310 to 1,135 s each on 16 vCPUs (AMD EPYC).", "convergence of saddles, with the descents to their ends, by B3LYP-D4 in C-PCM water, in PySCF, 5 runs (23 atoms): 208 to 1,203 s each on 8 vCPUs (AMD EPYC, Intel Xeon).", "relaxation of the lowest candidates by B3LYP-D4 in C-PCM water, in PySCF, 2 runs (23 atoms): 371 to 455 s each on 8 vCPUs (AMD EPYC).", "vibrations by B3LYP-D4 in C-PCM water, in PySCF, 3 runs (23 atoms): 657 to 773 s each on 16 vCPUs (AMD EPYC, Intel Xeon).", "search by a learned potential (OrbMol-v2) plus a model of solvation, 4 runs (3 to 10 atoms): 10 to 261 s each on 4 vCPUs (AMD EPYC).", "relaxation of the lowest candidates by B3LYP-D4 in C-PCM water, in PySCF, 5 runs (3 to 13 atoms): 17 to 200 s each on 4 vCPUs (AMD EPYC).", "vibrations by B3LYP-D4 in C-PCM water, in PySCF, 5 runs (3 to 13 atoms): 7 to 218 s each on 4 vCPUs (AMD EPYC, Intel Xeon).", "def2-TZVPD single points in PySCF, in four functionals in SMD water, and in ωB97M-V also in C-PCM and a vacuum, 8 runs (3 to 23 atoms): 18 to 607 s each on 4 vCPUs (AMD EPYC)."]}